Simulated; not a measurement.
{"formula": "Cs3IO5", "space_group": "Cmcm", "property": "lattice thermal conductivity", "of": {"temperature_K": 600}, "method": {"name": "the phonons' Boltzmann equation by relaxation times, with three-phonon and isotope scattering, and wave-like tunnelling between branches, on forces from r²SCAN", "program": "The DFT code and phono3py 4.13, with our own scripts for the force constants", "known_error": "In our tests near 300 K, some in PBEsol, crystals that were too anharmonic for this method or had imaginary modes came out at 0.3 to 4 times the measured value."}, "notes": ["The crystal is taken as perfectly ordered, and any mixing of its elements on one kind of site, as in a solid solution, would usually lower the conductivity, and greatly if their masses differ widely.", "An element's sites are numbered in the order in which the structure lists them.", "Wavevectors q are in the reciprocal axes of the conventional cell.", "The values leave out spin–orbit coupling.", "The remaining notes are on the crystal's structure and ground state.", "The gap in r²SCAN is typically 20 to 30% too narrow, by our tests."], "caution": "Some of these results are doubtful; see the notes after them.", "structure": {"cell": {"a": 9.696, "b": 8.817, "c": 9.321}, "sites": [["Cs", "4c", 0, 0.2008, 0.25], ["Cs", "8e", 0.2711, 0, 0], ["I", "4c", 0, 0.7415, 0.25], ["O", "4c", 0, 0.5339, 0.25], ["O", "8f", 0, 0.1685, 0.5722], ["O", "8g", 0.1921, 0.7481, 0.25]], "relaxed_in": "r²SCAN", "starting_structure": "a calculated one from the Materials Cloud three-dimensional crystals database, as copied in the data set Massive Atomic Diversity"}, "values": {"conductivity_W_per_m_K": null}, "ground_state": {"method": "r²SCAN", "program": "dft", "energy_above_hull_meV_per_atom": 0, "magnetic_order": "none"}, "notes_on_the_results": {"notes": ["The conductivity isn't settled, since the fitted force constants give imaginary phonons, among them one of 8i cm⁻¹ at the zone-boundary point q = (1, 0, 0) (in the Brillouin zone of Cmcm), with 57% of its kinetic energy on Cs (33% on Cs1 and 24% on Cs2) and 42% on O (34% on O2), which may be the fit's error or a real instability.", "With the imaginary modes simply left out, phono3py gives 0.47 W/(m K) at 600 K, as a mean over directions, with principal values from 0.39 to 0.56. That is by relaxation times and tunnelling, and without four-phonon scattering. It may be far off, and counts as no value. In our test in DFT, five real crystals with modes of up to 110i cm⁻¹ came out at 0.3 to 1.9 times their measured conductivities.", "Its harmonic spectrum, by frozen waves, leaves it unsettled whether any mode is imaginary."]}, "run_times": {"this_property": ["Drawing of randomly displaced supercells: 2 s on 4 vCPUs (AMD EPYC).", "r²SCAN single point, 78 runs: from 8 s (54 atoms, 4 k-points) to 31 s (90 atoms, 6 k-points) on 16 vCPUs, summing to 20 min.", "r²SCAN single point, 4 runs (72 atoms, 2 k-points): 24 to 41 s each on 4 vCPUs (AMD EPYC), summing to 2.0 min.", "r²SCAN DFPT permittivity and Born charges with their ground state (18 atoms, 36 k-points, further k-points of its own for the field's response): 20 s on 16 vCPUs (AMD EPYC).", "phono3py, harmonic phonons, after a fit of force constants to given forces (18 atoms, 350 q-points): 52 s on 16 vCPUs (Intel Xeon).", "phono3py, phonon Boltzmann transport by relaxation times with three-phonon scattering, after a fit of force constants to given forces (18 atoms, 350 q-points): 1.9 min on 16 vCPUs (Intel Xeon).", "Together these used 6.2 vCPU-hours."]}}